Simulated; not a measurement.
{"formula": "KPuGeO5", "space_group": "C2/c", "property": "band gap", "method": {"name": "HSE06, without phonons or spin–orbit coupling", "program": "dft", "known_error": "We have no test on such magnets, and in our tests on four magnetic dioxides of actinides HSE06 missed the measured gap by 0.3 eV on average."}, "notes": ["The least direct gap is taken within one spin.", "Spin–orbit coupling, which is left out, splits a partly filled f shell, and may change this gap markedly.", "Coordinates of k are in the reciprocal axes of the conventional cell.", "The remaining notes are on the crystal's structure and ground state.", "A partly filled 5f shell has several states in r²SCAN, and a calculation can end in one that is up to 0.1 eV per atom above the lowest, with another gap and another ranking of the magnetic orders.", "r²SCAN puts the filled 5f levels of plutonium too high and the empty ones too low, so the real gap may be much wider than r²SCAN's, as it was by 1.5 to 2 eV in our tests of three dioxides.", "r²SCAN can choose the wrong magnetic order, or give one to a crystal that really has none."], "caution": "The crystal's structure or ground state is in some doubt; see the notes after the results.", "values": {"band_gap_eV": 2.22, "gap_type": "indirect", "valence_top_at": "zone-boundary point k = (0.5, 0.5, 0)", "conduction_bottom_at": "Γ", "least_direct_gap_eV": 2.3, "least_direct_gap_at": "zone-boundary point k = (0.5, 0.5, 0)", "band_gap_with_spin_orbit_eV": null}, "structure": {"cell": {"a": 7.277, "b": 9.611, "c": 7.84, "beta": 115.11}, "sites": [["K", "4e", 0, 0.3355, 0.25], ["Pu", "4a", 0, 0, 0], ["Ge", "4e", 0, 0.6879, 0.25], ["O", "4e", 0, 0.0669, 0.25], ["O", "8f", 0.093, 0.2067, 0.6195], ["O", "8f", 0.1913, 0.4238, 0.903]], "relaxed_in": "r²SCAN", "starting_structure": "a calculated one from the Alexandria database"}, "ground_state": {"method": "r²SCAN", "program": "dft", "energy_above_hull_meV_per_atom": 65, "band_gap_eV": 0.92, "band_gap_with_spin_orbit_eV": 0.84, "magnetic_order": "ferromagnetic"}, "notes_on_the_results": {"notes": ["Both edges belong to the majority spin.", "HSE06 with spin–orbit coupling isn't set up here for magnets. The change that the coupling makes in r²SCAN would leave a gap of 2.13 eV, but what it does to this partly filled shell there needn't hold in HSE06.", "The remaining notes are on the crystal's structure and ground state.", "The ground state's moments on plutonium are the spins alone, without the orbital moments that spin–orbit coupling brings. The real moments on plutonium, and their order, may be quite different, or they may vanish."]}, "run_times": {"this_property": ["HSE06 single point with band energies, 2 runs (16 atoms, 30 k-points, bands at 4 k-points, spin-polarised): 9.0 to 9.8 min each on 16 vCPUs (Intel Xeon).", "PBEsol+U single point, 2 runs (16 atoms, 12 k-points, spin-polarised): 16 to 38 s each on 4 vCPUs (Intel Xeon).", "PBEsol+U search for the lowest filling of the orbitals (16 atoms, 12 k-points, spin-polarised, light settings): 56 s on 4 vCPUs (Intel Xeon).", "HSE06 single point with band energies, with its SCF unconverged (16 atoms, 30 k-points, bands at 4 k-points, spin-polarised): 80 s on 16 vCPUs (Intel Xeon).", "Together these used 5.5 vCPU-hours."]}}